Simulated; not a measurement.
{"formula": "AgCl", "space_group": "Fm-3m", "property": "band gap", "method": {"name": "HSE06, without phonons or spin–orbit coupling, but for the values that name the coupling", "program": "our DFT code", "known_error": "In our tests on 80 compounds of Cu or Ag, HSE06 missed the measured gap by 0.35 eV on average, and was usually too narrow."}, "notes": ["HSE06's band edges were sought on its k-mesh, at points where the ground state's bands lie at or near their edges, and where its own levels pointed to a narrower gap. So a place that symmetry doesn't fix is usually taken from those bands, and is only rough.", "Coordinates of k are in the reciprocal axes of the conventional cell."], "caution": "The crystal's structure or ground state is in some doubt; see the notes after the results.", "structure": {"cell": {"a": 5.545}, "sites": [["Ag", "4a", 0, 0, 0], ["Cl", "4b", 0.5, 0.5, 0.5]], "relaxed_in": "r²SCAN", "starting_structure": "a calculated one from the Materials Project"}, "values": {"band_gap_eV": 2.41, "gap_type": "indirect", "valence_top_at": "L", "conduction_bottom_at": "Γ", "least_direct_gap_eV": 4.53, "least_direct_gap_at": "near k = (0.11, 0.1, 0)", "band_gap_with_spin_orbit_eV": 2.36}, "measured": ["The measured band gap is 3.25 eV, an indirect gap, at 4.2 K, by optical absorption, on a pure crystal, taken here to be of the form with space group Fm-3m (Joesten, thesis, 1966).", "The measured least direct gap is about 5.1 eV, at an unstated temperature, from the absorption edge (quoted by Vacek, Acta Universitatis Carolinae. Mathematica et Physica, 1969).", "A measured gap includes the effects of vibrations and of spin–orbit coupling, which usually narrow it, and an optical one is lower again by the exciton's binding. Where the gap is indirect, a value that isn't said to be direct or indirect may be the lowest direct gap.", "Measured: band gap 3.2 eV (298 K).", "Measured: band gap 3.2 eV (indirect).", "Measured: smallest direct gap 5.15 eV."], "ground_state": {"method": "r²SCAN", "program": "our DFT code", "energy_above_hull_meV_per_atom": 0, "band_gap_eV": 1.48, "magnetic_order": "none"}, "notes_on_the_results": {"notes": ["The gap with spin–orbit coupling is HSE06's, less the 0.05 eV that the coupling takes from the gap in r²SCAN on this structure.", "The remaining notes are on the crystal's structure and ground state.", "The crystal's relaxation began in space group P2_1/m with 4 atoms in the primitive cell, and ended within 0.03 Å of the higher symmetry of space group Fm-3m.", "Only estimates put some other structures of this formula higher, so one may still be lower. They rest partly on a stored DFT result in VASP's r²SCAN+rVV10, shifted by a fit to the scale of our DFT code's r²SCAN, and partly on structures that a learned potential relaxed, and DFT didn't."]}, "run_times": {"this_property": ["Our DFT code, HSE06 single point with band energies (2 atoms, 7×7×7 k-mesh, bands at 2 k-points): 8 s on 16 vCPUs (AMD EPYC).", "Our DFT code, r²SCAN+SOC single point with band energies (2 atoms, 6×6×6 k-mesh, with a search for the band edges over many further k-points): 4 s on 4 vCPUs (AMD EPYC).", "Together these used 2.4 vCPU-minutes.", "Of these, the runs added for a study of the band edges with spin–orbit coupling (methods run: r²SCAN+SOC) used 16 vCPU-seconds.", "A calculation may also rest on runs that weren't added for it."]}}